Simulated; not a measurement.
{"formula": "C7H7ClN4O", "space_group": "P-1", "property": "orbital make-up of the electronic states", "method": {"name": "r²SCAN+rVV10, with Löwdin's projections of the states", "program": "our DFT code", "known_error": "In our tests on 61 crystals, our DFT code and VASP agreed within 0.05 eV on a centre and 1 point on a share nine times in ten, but another choice of orbitals often changes a share by 10 to 60% of itself, and typically moves a centre by 0.1 eV, or by 0.3 for an early metal's d and 0.7 for a metal's p."}, "notes": ["Our DFT code projects the states on free atoms' orbitals, made orthogonal by Löwdin's method, and our own script averages over energy, so counts and shares are approximate.", "A shell's centre is the mean energy of the middle 80% of its filled states, over all its element's atoms, and its marks are the means around their 10% and 90% points. Its count includes its share of the bonds, so a formally empty shell has one too.", "Energies are from the valence-band top, and states are counted down to −12 eV. A shell may have gaps between its marks, so its centre is a mean and needn't be a level. Weight in a distant band can pull a mark far out, and the centre too.", "The shares of the highest filled and the lowest empty state are means over any states that are degenerate with them. Those within 0.3 eV can differ, since a flatter band nearby can outweigh that state.", "The rest of the states lies in shells that aren't named, such as most elements' outer s, or in no orbital, as between the atoms.", "The remaining notes are on the crystal's structure and ground state.", "In a crystal of molecules, the gap in r²SCAN+rVV10 was typically 35 to 45% narrower than by G₀W₀ in our tests."], "caution": "Some of these results are doubtful; see the notes after them.", "values": {"filled_shells": {"C 2p": {"electrons_per_atom": 2.7, "centre_eV": -5.34, "lower_mark_eV": -9.5, "upper_mark_eV": -1.5}, "H 1s": {"electrons_per_atom": 0.7, "centre_eV": -5.39, "lower_mark_eV": -9.8, "upper_mark_eV": -2.7}, "O 2p": {"electrons_per_atom": 4.3, "centre_eV": -4.81, "lower_mark_eV": -9.1, "upper_mark_eV": -1.2}, "N 2p": {"electrons_per_atom": 3.0, "centre_eV": -4.58, "lower_mark_eV": -10.1, "upper_mark_eV": -1.5}, "Cl 3p": {"electrons_per_atom": 5.0, "centre_eV": -3.35, "lower_mark_eV": -6.5, "upper_mark_eV": -1.5}}, "shares_within_0.3_eV_of_the_valence_band_top_percent": {"C 2p": 55, "N 2p": 21, "O 2p": 16, "Cl 3p": 4, "H 1s": 2, "the rest": 1}, "shares_within_0.3_eV_of_the_conduction_band_bottom_percent": {"C 2p": 60, "N 2p": 28, "O 2p": 5, "Cl 3p": 1, "H 1s": 1, "the rest": 4}, "shares_of_the_highest_filled_state_percent": {"C 2p": 54, "N 2p": 20, "O 2p": 18, "Cl 3p": 4, "H 1s": 2, "the rest": 1}, "shares_of_the_lowest_empty_state_percent": {"C 2p": 65, "N 2p": 23, "O 2p": 5, "Cl 3p": 1, "H 1s": 1, "the rest": 5}}, "structure": {"cell": {"a": 7.498, "b": 9.992, "c": 11.725, "alpha": 106.56, "beta": 94.54, "gamma": 103.6}, "sites": [["C", "2i", 0.0717, 0.3575, 0.0364], ["C", "2i", 0.1134, 0.817, 0.4912], ["C", "2i", 0.1507, 0.2359, 0.0472], ["C", "2i", 0.1647, 0.6908, 0.4601], ["C", "2i", 0.1834, 0.8301, 0.7004], ["C", "2i", 0.225, 0.629, 0.5451], ["C", "2i", 0.2347, 0.6977, 0.6666], ["C", "2i", 0.2787, 0.1633, 0.2028], ["C", "2i", 0.3057, 0.0399, 0.1245], ["C", "2i", 0.3139, 0.1834, 0.3281], ["C", "2i", 0.3401, 0.5162, 0.7199], ["C", "2i", 0.3649, 0.9393, 0.1712], ["C", "2i", 0.3831, 0.4761, 0.831], ["C", "2i", 0.3971, 0.9566, 0.2915], ["H", "2i", 0.0144, 0.335, 0.9423], ["H", "2i", 0.0399, 0.6342, 0.9099], ["H", "2i", 0.0446, 0.132, 0.0171], ["H", "2i", 0.0614, 0.8681, 0.4309], ["H", "2i", 0.1787, 0.4608, 0.0655], ["H", "2i", 0.2643, 0.2259, 0.9955], ["H", "2i", 0.2234, 0.4341, 0.658], ["H", "2i", 0.2627, 0.5282, 0.5123], ["H", "2i", 0.2818, 0.0171, 0.0277], ["H", "2i", 0.2644, 0.4675, 0.879], ["H", "2i", 0.4132, 0.3709, 0.8042], ["H", "2i", 0.4442, 0.8853, 0.3334], ["H", "2i", 0.4593, 0.5297, 0.6721], ["H", "2i", 0.5038, 0.5554, 0.8915], ["O", "2i", 0.2193, 0.2664, 0.1734], ["O", "2i", 0.2903, 0.6522, 0.7563], ["N", "2i", 0.0868, 1.0083, 0.6651], ["N", "2i", 0.1202, 0.0299, 0.7804], ["N", "2i", 0.1268, 0.8817, 0.6119], ["N", "2i", 0.1794, 0.9244, 0.8066], ["N", "2i", 0.2994, 0.2869, 0.4257], ["N", "2i", 0.3461, 0.2443, 0.5194], ["N", "2i", 0.3699, 0.0805, 0.3654], ["N", "2i", 0.3886, 0.1215, 0.4873], ["Cl", "2i", 0.1572, 0.6018, 0.3095], ["Cl", "2i", 0.3989, 0.7872, 0.0711]], "relaxed_in": "r²SCAN+rVV10", "starting_structure": "a measured one from the Crystallography Open Database"}, "ground_state": {"method": "r²SCAN+rVV10", "program": "our DFT code", "energy_above_hull_meV_per_atom": 379, "magnetic_order": "none"}, "notes_on_the_results": {"notes": ["What a shell has below the lowest energy that is counted, as in the 2s bands of N, O and F, is left out, so its count can be short. That limit may run through a band here, so the marks and centres of N 2p may depend on it.", "The remaining notes are on the crystal's structure and ground state.", "Its volume ends 8% smaller than in the measured structure from which it began. The calculation leaves out thermal and zero-point expansion."]}, "run_times": {"this_property": ["Our DFT code, r²SCAN+rVV10 single point with density of states (80 atoms, 36 k-points, 240-point k-mesh for the density of states): 9.4 min on 16 vCPUs (Intel Xeon)."]}}